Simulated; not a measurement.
{"formula": "DyFeSi", "space_group": "P4/nmm", "property": "orbital make-up of the electronic states", "method": {"name": "r²SCAN, with Löwdin's projections of the states", "program": "our DFT code", "known_error": "In our tests on 61 crystals, our DFT code and VASP agreed within 0.05 eV on a centre and 1 point on a share nine times in ten, but another choice of orbitals often changes a share by 10 to 60% of itself, and typically moves a centre by 0.1 eV, or by 0.3 for an early metal's d and 0.7 for a metal's p."}, "notes": ["Our DFT code projects the states on free atoms' orbitals, made orthogonal by Löwdin's method, and our own script averages over energy, so counts and shares are approximate.", "A shell's centre is the mean energy of the middle 80% of its filled states, over all its element's atoms, and its marks are the means around their 10% and 90% points. Its count includes its share of the bonds, so a formally empty shell has one too.", "Energies are from the Fermi level, and states are counted down to −12 eV, or −17 for Dy 5d and Si 3p. A shell may have gaps between its marks, so its centre is a mean and needn't be a level. Weight in a distant band can pull a mark far out, and the centre too.", "Densities of states are of both spins, and are converged to about 5%, except beside narrow peaks and in dips. Those at the Fermi level are averaged over about 0.1 eV, so beside a steep edge they take in its tail.", "The rest of the states lies in shells that aren't named, such as most elements' outer s, or in no orbital, as between the atoms. Most metals' empty p shells aren't projected on, so their neighbours' counts and shares take in part of that weight.", "The d shell of Dy is wide enough to take in part of the neighbours' states, so its weight in the filled states and at the Fermi level can be too high.", "The remaining notes are on the crystal's structure and ground state.", "Dy is calculated as trivalent, with its 4f electrons held in the core, so their moment and levels are left out. Its PAW file is pslibrary's, regenerated with an added f projector that was set by agreement with VASP.", "r²SCAN puts the magnetic metals Cr, Fe and Co too low in energy beside many of their compounds, so one that has been made can seem unstable, most of all where that element is among its competing phases.", "r²SCAN can give a metal moments that are too large, or that the real one lacks, and can choose the wrong order."], "caution": "The crystal's structure or ground state is in some doubt; see the notes after the results.", "structure": {"origin_choice": 2, "cell": {"a": 4.058, "c": 6.561}, "sites": [["Dy", "2c", 0.25, 0.25, 0.3233], ["Fe", "2a", 0.75, 0.25, 0], ["Si", "2c", 0.25, 0.25, 0.8019]], "relaxed_in": "r²SCAN", "starting_structure": "a calculated one from the Materials Project"}, "values": {"filled_shells": {"Dy 5d": {"electrons_per_atom": 2.3, "centre_eV": -2.38, "lower_mark_eV": -6.9, "upper_mark_eV": -0.3}, "Fe 3d": {"electrons_per_atom": 6.8, "centre_eV": -2.57, "lower_mark_eV": -4.3, "upper_mark_eV": -0.8}, "Si 3p": {"electrons_per_atom": 3.2, "centre_eV": -3.14, "lower_mark_eV": -5.0, "upper_mark_eV": -1.3}}, "states_at_the_fermi_level_per_eV_per_atom": 0.81, "mean_states_per_eV_per_atom_in_ranges_from_the_fermi_level": {"−1.5 to 0 eV": 0.76, "−0.3 to 0 eV": 0.61, "0 to 0.3 eV": 0.96, "0 to 1.5 eV": 0.74}, "shares_at_the_fermi_level_percent": {"Fe 3d": 42, "Dy 5d": 41, "Si 3p": 7, "the rest": 10}, "states_at_the_fermi_level_per_eV_per_atom_of_its_element": {"Dy 5d": 0.99, "Fe 3d": 1.03, "Si 3p": 0.17}}, "ground_state": {"method": "r²SCAN", "program": "our DFT code", "energy_above_hull_meV_per_atom": 49, "magnetic_order_without_4f_moments": "antiferromagnetic"}, "notes_on_the_results": {"notes": ["Within 1.5 eV of the Fermi level the density of states, per eV and atom and averaged over about 0.1 eV, is highest (1.53) at −1.10 eV. It stays above half of that from −1.28 to −0.83 eV. Within 1.5 eV of the Fermi level it is lowest (0.41) at +1.30 eV.", "The remaining notes are on the crystal's structure and ground state.", "Learned potentials relaxed some other structures of this formula and put them higher, and DFT didn't calculate them, so one may still be lower.", "In its magnetic order, a distortion strains the crystal by up to 0.7%, which is averaged out in the structure that is given."]}, "run_times": {"this_property": ["Our DFT code, r²SCAN single point with density of states (12 atoms, 6×6×6 k-mesh, 1,440-point k-mesh for the density of states, spin-polarised): 69 s on 16 vCPUs (AMD EPYC)."]}}